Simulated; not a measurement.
{"formula": "Ag3O", "space_group": "P2_1/m", "property": "plasma frequency and Fermi velocity", "method": {"name": "r²SCAN", "program": "The DFT code and BoltzTraP2 26.3.1", "known_error": "In our tests on 28 metals, its plasma frequencies missed the measured ones by 13% in the median and were mostly too high, most of all in the magnets Fe and FeSn, at 1.7 and 2.6 times the measured."}, "notes": ["BoltzTraP2 interpolated the bands from 462 irreducible k-points. The sums over the Fermi surface are at 300 K, without spin–orbit coupling. The plasma frequency is Drude's, unscreened. All electrons are taken to have one mean free path λ, which isn't calculated. Correlations that make electrons heavier are left out."], "values": {"plasma_frequency_eV": 3.3, "rms_fermi_velocity_1e5_m_per_s": 6.94, "resistivity_times_mean_free_path_1e-16_ohm_m2": 31.6, "lowest_plasma_frequency_eV": 2.03, "highest_plasma_frequency_eV": 4.75, "resistivity_times_mean_free_path_along_best_axis_1e-16_ohm_m2": 15.2, "resistivity_times_mean_free_path_along_worst_axis_1e-16_ohm_m2": 85.7}, "structure": {"cell": {"a": 6.187, "b": 2.985, "c": 6.733, "beta": 104.16}, "sites": [["Ag", "2e", 0.0833, 0.25, 0.3604], ["Ag", "2e", 0.2167, 0.25, 0.952], ["Ag", "2e", 0.6079, 0.25, 0.3312], ["O", "2e", 0.6898, 0.25, 0.7747]], "relaxed_in": "r²SCAN", "starting_structure": "a calculated one from the Alexandria database"}, "ground_state": {"method": "r²SCAN", "program": "dft", "energy_above_hull_meV_per_atom": 49, "magnetic_order": "none"}, "notes_on_the_results": {"notes": ["The plasma frequency is 4.75 eV along b, 2.47 at 3° from a and 2.03 at 3° from the normal to the ab plane, with a root mean square of 3.30. On their own k-mesh, these sums have 0.13 states per eV and atom at the Fermi level.", "The resistivity times λ is 15.2 × 10⁻¹⁶ Ω m² along b, 57.8 along a and 85.7 normal to the ab plane, with a harmonic mean of 31.6.", "The remaining notes are on the crystal's structure and ground state.", "The crystal lies 49 meV per atom above another structure of this formula, a measured one (COD 7109278) in space group P-31m."]}, "run_times": {"this_property": ["r²SCAN single point with band energies, 3 runs (8 atoms, 360 k-points): from 16 s (bands at 174 k-points) to 28 s (bands at 462 k-points) on 16 vCPUs (Intel Xeon), summing to 67 s.", "BoltzTraP2, band interpolation and Boltzmann transport, 2 runs (8 atoms, 3 bands): 4 s (174 irreducible k-points) and 4 s (462 irreducible k-points) on 4 vCPUs (Intel Xeon).", "Together these used 18 vCPU-minutes."]}}